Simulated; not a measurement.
{"formula": "CaNpTcO6", "space_group": "P-31c", "property": "band gap", "method": {"name": "HSE06, without phonons or spin–orbit coupling", "program": "dft", "known_error": "We have no test on such magnets, and in our tests on four magnetic dioxides of actinides HSE06 missed the measured gap by 0.3 eV on average."}, "notes": ["The least direct gap is taken within one spin.", "Spin–orbit coupling, which is left out, splits a partly filled f shell, and may change this gap markedly.", "The remaining notes are on the crystal's structure and ground state.", "A partly filled 5f shell has several states in r²SCAN, and a calculation can end in one that is up to 0.1 eV per atom above the lowest, with another gap and another ranking of the magnetic orders.", "The ground state's moments on neptunium are the spins alone, without the orbital moments that spin–orbit coupling brings. The real moments on neptunium, and their order, may be quite different, or they may vanish.", "r²SCAN puts the filled 5f levels of neptunium too high and the empty ones too low, so the real gap may be much wider than r²SCAN's, as it was by 1.5 to 2 eV in our tests of three dioxides.", "r²SCAN can choose the wrong magnetic order, or give one to a crystal that really has none."], "caution": "The crystal's structure or ground state is in some doubt; see the notes after the results.", "values": {"band_gap_eV": 2.32, "gap_type": "indirect", "valence_top_at": "Γ", "conduction_bottom_at": "M", "least_direct_gap_eV": 2.41, "least_direct_gap_at": "Γ", "band_gap_with_spin_orbit_eV": null}, "structure": {"cell": {"a": 5.392, "c": 9.884}, "sites": [["Ca", "2b", 0, 0, 0], ["Np", "2c", "1/3", "2/3", 0.25], ["Tc", "2d", "2/3", "1/3", 0.25], ["O", "12i", 0.0107, 0.3628, 0.6413]], "relaxed_in": "r²SCAN", "starting_structure": "a calculated one from the Alexandria database"}, "ground_state": {"method": "r²SCAN", "program": "dft", "energy_above_hull_meV_per_atom": 38, "band_gap_eV": 1.12, "band_gap_with_spin_orbit_eV": 0.98, "magnetic_order": "ferromagnetic", "kind_of_order_is_decided_in_this_method": false}, "notes_on_the_results": {"notes": ["Both edges belong to the majority spin.", "HSE06 with spin–orbit coupling isn't set up here for magnets. The change that the coupling makes in r²SCAN would leave a gap of 2.19 eV, but what it does to this partly filled shell there needn't hold in HSE06.", "The remaining notes are on the crystal's structure and ground state.", "The magnetic order is undecided, since the lowest states are too close to rank with confidence.", "The gap depends on the order: in r²SCAN and on the same k-points, another state, with opposed spins and no net moment, has a gap that is 0.15 eV wider."]}, "run_times": {"this_property": ["HSE06 single point with band energies, 2 runs (18 atoms, 48 k-points, bands at 2 k-points, spin-polarised): 2.6 to 3.3 min each on 16 vCPUs (Intel Xeon).", "PBEsol+U single point, 2 runs (18 atoms, 12 k-points, spin-polarised): 12 to 24 s each on 4 vCPUs (Intel Xeon).", "PBEsol+U search for the lowest filling of the orbitals (18 atoms, 12 k-points, spin-polarised, light settings): 1.9 min on 4 vCPUs (Intel Xeon).", "Together these used 1.8 vCPU-hours."]}}